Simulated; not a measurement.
{"formula": "InF3", "space_group": "Pnma", "property": "orbital make-up of the electronic states", "method": {"name": "r²SCAN, with Löwdin's projections of the states", "program": "our DFT code", "known_error": "In our tests on 61 crystals, our DFT code and VASP agreed within 0.05 eV on a centre and 1 point on a share nine times in ten, but another choice of orbitals often changes a share by 10 to 60% of itself, and typically moves a centre by 0.1 eV, or by 0.3 for an early metal's d and 0.7 for a metal's p."}, "notes": ["Our DFT code projects the states on free atoms' orbitals, made orthogonal by Löwdin's method, and our own script averages over energy, so counts and shares are approximate.", "A shell's centre is the mean energy of the middle 80% of its filled states, over all its element's atoms, and its marks are the means around their 10% and 90% points. Its count includes its share of the bonds, so a formally empty shell has one too.", "What a shell has below the lowest energy that is counted, as in the 2s bands of N, O and F, is left out, so its count can be short.", "Energies are from the valence-band top, and states are counted down to −12 eV, or −17 for In 5s. A shell may have gaps between its marks, so its centre is a mean and needn't be a level. Weight in a distant band can pull a mark far out, and the centre too.", "The shares of the highest filled and the lowest empty state are means over any states that are degenerate with them. Those within 0.3 eV can differ, since a flatter band nearby can outweigh that state.", "The rest of the states lies in shells that aren't named, such as most elements' outer s, or in no orbital, as between the atoms.", "These states are calculated without spin–orbit coupling, which would split In 5p.", "The remaining notes are on the crystal's structure and ground state.", "The gap of a halide in r²SCAN is typically 25 to 35% too narrow, by our tests."], "values": {"filled_shells": {"In 5s": {"electrons_per_atom": 0.4, "centre_eV": -3.88, "lower_mark_eV": -4.7, "upper_mark_eV": -2.5}, "In 5p": {"electrons_per_atom": 0.5, "centre_eV": -2.02, "lower_mark_eV": -3.3, "upper_mark_eV": -1.0}, "F 2p": {"electrons_per_atom": 5.6, "centre_eV": -0.97, "lower_mark_eV": -3.2, "upper_mark_eV": -0.2}}, "shares_within_0.3_eV_of_the_valence_band_top_percent": {"F 2p": 97, "the rest": 3}, "shares_within_0.3_eV_of_the_conduction_band_bottom_percent": {"In 5s": 74, "F 2p": 8, "In 5p": 4, "the rest": 14}, "shares_of_the_highest_filled_state_percent": {"F 2p": 92, "the rest": 8}, "shares_of_the_lowest_empty_state_percent": {"In 5s": 80, "F 2p": 7, "the rest": 14}}, "structure": {"cell": {"a": 5.738, "b": 7.929, "c": 5.443}, "sites": [["In", "4a", 0, 0, 0], ["F", "4c", 0.025, 0.25, 0.1111], ["F", "8d", 0.1962, 0.0551, 0.69]], "relaxed_in": "r²SCAN", "starting_structure": "a calculated one from the Alexandria database"}, "ground_state": {"method": "r²SCAN", "program": "our DFT code", "energy_above_hull_meV_per_atom": 0, "magnetic_order": "none"}, "run_times": {"this_property": ["Our DFT code, r²SCAN single point with density of states (16 atoms, 100 k-points, 700-point k-mesh for the density of states): 17 s on 16 vCPUs (AMD EPYC)."]}}